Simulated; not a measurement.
{"formula": "CsBa2SnS4Cl", "space_group": "P2_1/c", "property": "electric field gradients and quadrupole couplings", "method": {"name": "r²SCAN+rVV10", "program": "dft", "known_error": "In our tests on 74 crystals, 83 quadrupole couplings of various elements lay typically 10% from the measured ones, and within 25% four times in five, though small ones can be far off."}, "notes": ["The gradients are for atoms at rest. Vzz is the tensor's principal value of largest size. A coupling is the size of eQVzz/h, for the isotope's tabulated quadrupole moment Q (Stone, IAEA, INDC(NDS)-0833, 2021). A site's number counts its element's sites in the structure's order.", "Spin–orbit coupling is left out, which can move the gradients at and beside Sn. In our tests it moved some heavy elements' by next to nothing, and Bi's in Bi₂Se₃ by over half.", "The remaining notes are on the crystal's structure and ground state.", "The gap in r²SCAN+rVV10 is typically 20 to 30% too narrow, by our tests."], "caution": "Some of these results are doubtful; see the notes after them.", "structure": {"cell": {"a": 9.986, "b": 8.824, "c": 12.534, "beta": 90.74}, "sites": [["Cs", "4e", 0.0214, 0.0844, 0.328], ["Ba", "4e", 0.2473, 0.6032, 0.4769], ["Ba", "4e", 0.4798, 0.0936, 0.3219], ["Sn", "4e", 0.2576, 0.1883, 0.5995], ["S", "4e", 0.06, 0.1746, 0.0582], ["S", "4e", 0.2809, 0.1279, 0.7852], ["S", "4e", 0.2828, 0.5387, 0.9991], ["S", "4e", 0.4466, 0.1585, 0.0619], ["Cl", "4e", 0.2832, 0.6713, 0.7262]], "relaxed_in": "r²SCAN+rVV10", "starting_structure": "a measured one from the Crystallography Open Database"}, "values": {"sites": {"Cs": {"Vzz_1e21_V_per_m2": -4.04, "asymmetry": 0.82, "isotope": "133Cs", "quadrupole_coupling_size_MHz": 0.335, "highest_NQR_line_MHz": 0.067}, "Ba1": {"Vzz_1e21_V_per_m2": 4.82, "asymmetry": 0.24, "isotope": "137Ba", "quadrupole_coupling_size_MHz": 27.5, "highest_NQR_line_MHz": 13.9}, "Ba2": {"Vzz_1e21_V_per_m2": 4.78, "asymmetry": 0.34, "isotope": "137Ba", "quadrupole_coupling_size_MHz": 27.3, "highest_NQR_line_MHz": 13.9}, "Sn": {"Vzz_1e21_V_per_m2": -2.99, "asymmetry": 0.75}, "S1": {"Vzz_1e21_V_per_m2": 14.3, "asymmetry": 0.11, "isotope": "33S", "quadrupole_coupling_size_MHz": 24.0, "highest_NQR_line_MHz": 12.0}, "S2": {"Vzz_1e21_V_per_m2": 12.5, "asymmetry": 0.07, "isotope": "33S", "quadrupole_coupling_size_MHz": 21.0, "highest_NQR_line_MHz": 10.5}, "S3": {"Vzz_1e21_V_per_m2": 13.2, "asymmetry": 0.03, "isotope": "33S", "quadrupole_coupling_size_MHz": 22.2, "highest_NQR_line_MHz": 11.1}, "S4": {"Vzz_1e21_V_per_m2": 12.2, "asymmetry": 0.09, "isotope": "33S", "quadrupole_coupling_size_MHz": 20.5, "highest_NQR_line_MHz": 10.3}, "Cl": {"Vzz_1e21_V_per_m2": -0.97, "asymmetry": 0.4, "Vzz_axis": "at 61° to its shortest bond (to Ba)", "isotope": "35Cl", "quadrupole_coupling_size_MHz": 1.93, "highest_NQR_line_MHz": 0.988}}}, "ground_state": {"method": "r²SCAN+rVV10", "program": "dft", "energy_above_hull_meV_per_atom": 0, "magnetic_order": "none"}, "notes_on_the_results": {"notes": ["By Löwdin's projections, Cl's p orbital along the axis of Vzz holds 1.83 electrons, and the two across it 1.83 each on average. These counts move charge from anions to cations, so they compare only between sites with like neighbours, and to about 0.03 electron. In our tests an imbalance of under 0.2 electron followed the gradient poorly.", "Where the asymmetry is near 1, Vzz's sign and axis say little."]}, "run_times": {"this_property": ["r²SCAN+rVV10 single point with electric field gradients (36 atoms, 36 k-points): 21 s on 16 vCPUs (AMD EPYC).", "r²SCAN+rVV10 single point (36 atoms, 36 k-points): 36 s on 16 vCPUs (Intel Xeon).", "Together these used 15 vCPU-minutes."]}}